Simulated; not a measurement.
{"formula": "CrN", "space_group": "P6_3/mmc", "property": "magnetic ground state among collinear orders", "method": {"name": "r²SCAN", "program": "dft", "known_error": "On insulators without a U in our tests, it told rightly whether a magnet has a net moment or is an antiferromagnet in 124 of 135, missed measured ordered moments by 0.4 μB on average, and gave an order to 9 of 22 that really have none. Its competing phases and elements may have used one too. Put on one zero, their energies agreed within 0.13 meV per atom in nine of ten, but about one magnetic run in fifty ended in another state."}, "notes": ["The moments are spins alone, and a site's is that within a sphere whose radius is about 0.4 of its atom's shortest bond."], "caution": "Some of these results are doubtful; see the notes after them.", "structure": {"cell": {"a": 2.863, "c": 4.983}, "sites": [["Cr", "2a", 0, 0, 0], ["N", "2c", "1/3", "2/3", 0.25]], "relaxed_in": "r²SCAN", "starting_structure": "a calculated one from the Open Quantum Materials Database"}, "values": {"magnetic_order": "antiferromagnetic", "kind_of_order_is_decided_in_this_method": true, "net_moment_μB_per_formula_unit": 0.0, "site_moments_μB": {"Cr": [2.19, -2.19]}, "list_of_orders": [{"order": "the ground state's order (spins opposed in all of the Cr–Cr pairs at 2.49 Å, 2/3 at 2.86 Å, 1/3 at 3.80 Å, 1/3 at 4.96 Å and none at 4.98 Å)", "energy_meV_per_magnetic_atom": -422}, {"order": "spins opposed in all of the Cr–Cr pairs at 2.49 Å, 2/3 at 2.86 Å, 1/3 at 3.80 Å, 2/3 at 4.96 Å and none at 4.98 Å", "energy_meV_per_magnetic_atom": -415}, {"order": "spins opposed in half of the Cr–Cr pairs at 2.49 Å, 2/3 at 2.86 Å, half at 3.80 Å, 2/3 at 4.96 Å and all at 4.98 Å", "energy_meV_per_magnetic_atom": -318}, {"order": "spins opposed in all of the Cr–Cr pairs at 2.49 Å, none at 2.86 Å, all at 3.80 Å, none at 4.96 Å and none at 4.98 Å", "energy_meV_per_magnetic_atom": -215}, {"order": "parallel spins", "energy_meV_per_magnetic_atom": 0}]}, "ground_state": {"method": "r²SCAN", "program": "dft", "energy_above_hull_meV_per_atom": 22}, "notes_on_the_results": {"notes": ["By their coarse meshes of k-points, the list's energies can be several meV off.", "The crystal lies 22 meV per atom above another structure of this formula, a measured one (COD 9016422) in space group Fm-3m.", "Spins are opposed in all of the Cr–Cr pairs at 2.49 Å and in 2/3 at 2.86 Å.", "This is the lowest state found from 24 collinear starts. The list's distances and energies, per Cr, are from rougher runs with fewer k-points, on one structure close to the final one. With the two compared states relaxed and with the full k-points, this state lies 422 meV per Cr below parallel spins. The list leaves out further states, from −195 up. In the list, the state at 0 is a metal.", "By our own fit to the orders' energies, the couplings compete. So a non-collinear order, which this search leaves out, is likely to be lower on the undistorted crystal, although this order's distortion can make up for that.", "In its magnetic order, a distortion strains the crystal by up to 0.7% and shifts atoms by up to 0.06 Å, which is averaged out in the structure that is given.", "Without a U, the gap in r²SCAN of a compound with moments on an open d shell can be several times too narrow."]}}